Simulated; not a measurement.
{"formula": "Ti4Ge3Si", "space_group": "P2_1/m", "property": "surface energy and work function", "of": {"face": "(1 0 0)", "termination": "Ti2GeSi, with 2 Ge at 1.00 Å beneath it as cut"}, "method": {"name": "r²SCAN on a slab", "program": "dft", "known_error": "In our r²SCAN tests, work functions were 0.2 eV too low on average and up to 0.7 (37 faces of 16 crystals), and five elements' mean surface energies within 21% of measurement; compounds' are untested."}, "notes": ["The surface stress is rough: in our test on one face of a metal, it went from 0.8 to 1.9 N/m with the mesh and the thickness.", "The cut breaks 24.4 Ti–Ti (3.29 to 3.38 Å), 16.2 Ti–Ge (2.55 to 2.81 Å), 8.1 Ge–Si (2.48 Å) and 8.1 Ti–Si (2.80 to 2.83 Å) bonds per nm², for the two new faces together.", "The slab is bare and stoichiometric. A learned potential (PET-OMat) chose its cut and starting positions, from which r²SCAN relaxed it. A reconstruction may have been missed, and no other thickness was tried."], "structure": {"cell": {"a": 5.078, "b": 3.701, "c": 13.306, "beta": 90.22}, "sites": [["Ti", "2e", 0.1244, 0.25, 0.3367], ["Ti", "2e", 0.1334, 0.25, 0.8349], ["Ti", "2e", 0.3629, 0.25, 0.5926], ["Ti", "2e", 0.3672, 0.25, 0.0892], ["Ge", "2e", 0.6518, 0.25, 0.7735], ["Ge", "2e", 0.8376, 0.25, 0.5248], ["Ge", "2e", 0.8414, 0.25, 0.0261], ["Si", "2e", 0.6491, 0.25, 0.2731]], "relaxed_in": "r²SCAN", "starting_structure": "an ordered model of a disordered alloy, made by putting other elements into a structure from the Materials Project or the Crystallography Open Database and relaxing it with the learned potential PET-OMat", "slab": {"atoms": 48, "thickness_A": 15.2, "surface_cell": {"a": 3.7, "b": 13.31, "gamma": 90.0}}}, "values": {"surface_energy_J_per_m2": 1.48, "work_function_eV": 4.12, "tensile_surface_stress_averaged_over_directions_N_per_m": 1.7, "outer_atoms_move_out_from_slab_middle_A": {"Ge": 0.06, "Si": -0.03, "Ti": -0.2}}, "ground_state": {"method": "r²SCAN", "program": "dft", "energy_above_hull_meV_per_atom": 32, "magnetic_order": "none"}, "notes_on_the_results": {"notes": ["Another cut of this face gives 1.49 J/m²."]}, "run_times": {"this_property": ["The learned potential PET-OMat, first guess at the structure, which DFT may not use (16 atoms): 8 s on 4 vCPUs (Intel Xeon).", "The learned potential PET-OMat, screening and relaxations of candidate slabs, 3 runs (at most 112 atoms): from 32 s (1 face) to 3.3 min (15 faces) on 16 vCPUs, summing to 4.8 min.", "r²SCAN relaxation in a fixed cell, 4 runs (cell with vacuum, 5 steps): from 18 s (16 atoms, 80 k-points) to 1.9 min (80 atoms, 16 k-points) on 16 vCPUs (AMD EPYC), summing to 4.2 min.", "r²SCAN single point, 7 runs: from 21 s (16 atoms, 165 k-points, cell with vacuum) to 1.7 min (80 atoms, 33 k-points, cell with vacuum) on 16 vCPUs, summing to 6.1 min.", "Together these used 4.0 vCPU-hours.", "These runs were for 4 cuts of its faces together."]}}